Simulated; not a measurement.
{"formula": "CaAg(SeO3)2", "space_group": "C2/c", "property": "refractive index and optical absorption", "method": {"name": "r²SCAN by independent particles, moved to HSE06's gap, without excitons, local fields, phonons or spin–orbit coupling", "program": "dft", "known_error": "We have no test on magnets, and in our tests on 54 other crystals with direct gaps over 1.2 eV, it missed the refractive index measured below the gap by 3% on average."}, "notes": ["The onsets share the error of HSE06's gap. We have no test on such magnets, and in our tests on 44 magnetic insulators of 3d metals HSE06 missed the measured gap by 0.7 eV on average.", "The remaining notes are on the crystal's structure and ground state.", "r²SCAN can choose the wrong magnetic order, or give one to a crystal that really has none."], "caution": "Some of these results are doubtful; see the notes after them.", "values": {"refractive_index_at_long_wavelengths": 2.02, "electronic_permittivity": 4.09, "refractive_index_at_589_nm": 2.23, "refractive_index_at_589_nm_by_polarisation": {"nearly perpendicular to the bc plane": 2.5, "at 7° from b": 1.92, "at 10° from c": 2.27}, "birefringence_at_long_wavelengths": 0.2, "birefringence_at_589_nm": 0.583, "abbe_number": null, "onset_of_direct_absorption_at_1_per_μm_eV": 2.03, "onset_above_band_gap_eV": 0.13, "onset_of_direct_absorption_at_10_per_μm_eV": 2.07, "direct_absorption_at_589_nm_per_μm": 22, "efficiency_of_an_ideal_solar_cell_0.5_μm_thick_by_direct_absorption_percent": 14.2}, "structure": {"cell": {"a": 8.685, "b": 10.568, "c": 7.813, "beta": 123.03}, "sites": [["Ag", "4e", 0, 0.1061, 0.25], ["Ca", "4e", 0, 0.7414, 0.25], ["Se", "8f", 0.1954, 0.434, 0.2415], ["O", "8f", 0.0933, 0.121, 0.5649], ["O", "8f", 0.2036, 0.3611, 0.0553], ["O", "8f", 0.2282, 0.4115, 0.7028]], "relaxed_in": "r²SCAN", "starting_structure": "a calculated one from the Alexandria database"}, "ground_state": {"method": "r²SCAN", "program": "dft", "energy_above_hull_meV_per_atom": 66, "magnetic_order": "antiferromagnetic"}, "notes_on_the_results": {"notes": ["Every transition is moved up by 1.19 eV, which makes the least direct gap 1.91 eV, as in HSE06. That is also its band gap, to within 0.02 eV.", "The transition across r²SCAN's least direct gap is forbidden or nearly so: its Kane energy 2|p|²/m is under 0.01 eV. No transition at that point up to 3.0 eV higher has a mean Kane energy of 1 eV.", "The polarisations' onsets lie close together: their spread, from where one reaches 1 per μm to where all do, is 0.03 eV.", "Up to 9 eV, the mean ε₂, smoothed by 0.1 eV, has 5 peaks, of which the lowest in energy and the most prominent are 1.4 at 2.1 eV, 1.6 at 2.7 eV, 4.0 at 3.8 eV and 4.0 at 7.9 eV.", "Light of 589 nm lies above the direct gap, so the index there is the real part of a complex one, which we haven't tested and which can change fast with the wavelength. The mean index rises by 0.2624 from 656 to 486 nm, for an Abbe number of 4.2, which doesn't count, since the crystal absorbs at or near those wavelengths.", "The mean indices, the absorption, its onsets and the efficiency are from n and k averaged over the three principal polarisations, whose permittivities are the eigenvalues of the complex tensor. The electronic permittivity is the mean of those eigenvalues in the static limit, and so needn't be the mean index squared. At 589 nm the three polarisations have indices of 1.92, 2.25 and 2.52, and coefficients 4πk/λ of 2.4, 16 and 49 per μm. The principal polarisations aren't all linear here, so their indices differ from those of linear ones, which give the birefringence. Where the polarisations differ much, a real film or powder can be far from their mean, depending on its grains' size and orientation.", "Sunlight (AM1.5G) offers 17.0 mA/cm² above the band gap of 1.90 eV, of which a film 500 nm thick on a mirror, with no reflection at its front, absorbs 9.7. With only the radiative loss of a perfect absorber with that gap, a film's efficiency would be 14.2%. That is as uncertain as the absorption near the edge.", "The shift exceeds the gap that it corrects, so the strength of the absorption near the edge is uncertain. Where that absorption is strong, the index is uncertain too, even at long wavelengths. In a magnet one shift for all transitions is crude, and those within an ion's own shell, which colour many such crystals, are missing. Local fields, which are strong in a molecule or a molecular ion, would lower the index most along its bonds, and can halve the birefringence.", "The remaining notes are on the crystal's structure and ground state.", "Without a U, the gap in r²SCAN of a compound with moments on an open d shell can be several times too narrow."]}, "run_times": {"this_property": ["HSE06 single point with band energies (40 atoms, 18 k-points, bands at 7 k-points, spin-polarised): 90 s on 32 vCPUs (AMD EPYC).", "r²SCAN single point with independent-particle optics (40 atoms, 90 k-points, 339 bands, k·p interpolation between the k-points, spin-polarised): 4.6 min on 16 vCPUs (AMD EPYC).", "r²SCAN single point with independent-particle optics (40 atoms, 90 k-points, 1 k-point for the optics, 72 empty bands, spin-polarised): 2.0 min on 16 vCPUs (AMD EPYC).", "Together these used 2.6 vCPU-hours."]}}